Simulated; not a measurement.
{"formula": "Rb2KCeF6", "space_group": "P2_1/c", "property": "magnetic ground state among collinear orders", "method": {"name": "r²SCAN+U (U = 1 eV on Ce)", "program": "dft", "known_error": "On oxides and halides of Ce and uranium we have tested it on only two measured magnets, which are too few to give its error."}, "notes": ["The moments are spins alone, and a site's is that within a sphere whose radius is about 0.4 of its atom's shortest bond.", "This is the lowest state found from nine collinear starts.", "The electrons with a U may settle in several states, and this is the lowest that a search found in this cell. The moment on Ce is the spin alone, without the orbital moment, which opposes the spin and is usually larger.", "In our tests on UO₂, CeO₂ and CeF₃, the gap in r²SCAN+U was about 1 to 3 eV too narrow (against the measured gaps in Chen and Kaltsoyannis, J. Phys. Chem. C 126, 11426, 2022; Lukens et al., Chemical Science, 2023; and Itoh et al., Journal of Luminescence, 2009)."], "caution": "Some of these results are doubtful; see the notes after them.", "structure": {"cell": {"a": 6.595, "b": 6.8, "c": 11.34, "beta": 124.57}, "sites": [["Rb", "4e", 0.2283, 0.0509, 0.7464], ["K", "2a", 0, 0, 0], ["Ce", "2d", 0.5, 0, 0.5], ["F", "4e", 0.1717, 0.1897, 0.4503], ["F", "4e", 0.2489, 0.7279, 0.4354], ["F", "4e", 0.3745, 0.0491, 0.2671]], "relaxed_in": "r²SCAN+U (U = 1 eV on Ce)", "starting_structure": "a guess, made by putting other elements into another crystal's structure, and relaxing or resizing it with learned potentials"}, "values": {"magnetic_order": "ferromagnetic", "kind_of_order_is_decided_in_this_method": false, "net_moment_μB_per_formula_unit": 1.0, "magnetisation_T": 0.056, "site_moments_μB": {"Ce": 0.93}}, "ground_state": {"method": "r²SCAN+U", "program": "dft", "energy_above_hull_meV_per_atom": 24}, "notes_on_the_results": {"notes": ["The lowest orders that were compared lie within 1 meV per magnetic atom of each other, so in this method the crystal would order only below about 10 K, if at all, unless other pairs of spins couple more strongly.", "The magnetic order is undecided, since the lowest states are too close to rank with confidence. One of them has opposed spins and no net moment, and the values are for another."]}}